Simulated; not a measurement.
{"formula": "Ta3W2Mo3", "space_group": "Pmmm", "property": "plasma frequency and Fermi velocity", "method": {"name": "r²SCAN", "program": "The DFT code and BoltzTraP2 26.3.1", "known_error": "In our tests on 28 metals, its plasma frequencies missed the measured ones by 13% in the median and were mostly too high, most of all in the magnets Fe and FeSn, at 1.7 and 2.6 times the measured."}, "notes": ["BoltzTraP2 interpolated the bands from 270 irreducible k-points. The sums over the Fermi surface are at 300 K, without spin–orbit coupling. The plasma frequency is Drude's, unscreened. All electrons are taken to have one mean free path λ, which isn't calculated. Correlations that make electrons heavier are left out."], "caution": "The crystal's structure or ground state is in some doubt; see the notes after the results.", "values": {"plasma_frequency_eV": 7.18, "rms_fermi_velocity_1e5_m_per_s": 8.45, "resistivity_times_mean_free_path_1e-16_ohm_m2": 8.61, "lowest_plasma_frequency_eV": 6.95, "highest_plasma_frequency_eV": 7.4, "resistivity_times_mean_free_path_along_best_axis_1e-16_ohm_m2": 8.12, "resistivity_times_mean_free_path_along_worst_axis_1e-16_ohm_m2": 9.07}, "structure": {"cell": {"a": 4.521, "b": 4.541, "c": 6.409}, "sites": [["Ta", "1a", 0, 0, 0], ["Ta", "1c", 0, 0, 0.5], ["Ta", "1f", 0.5, 0.5, 0], ["W", "2r", 0, 0.5, 0.2534], ["Mo", "1h", 0.5, 0.5, 0.5], ["Mo", "2s", 0.5, 0, 0.2526]], "relaxed_in": "r²SCAN", "starting_structure": "a calculated one from the Alexandria database"}, "ground_state": {"method": "r²SCAN", "program": "dft", "energy_above_hull_meV_per_atom": 44, "magnetic_order": "none"}, "notes_on_the_results": {"notes": ["The plasma frequency is 7.40 eV along c, 7.20 along b and 6.95 along a, with a root mean square of 7.18. On their own k-mesh, these sums have 0.46 states per eV and atom at the Fermi level.", "The resistivity times λ is 8.12 × 10⁻¹⁶ Ω m² along c, 8.68 along b and 9.07 along a, with a harmonic mean of 8.61.", "The remaining notes are on the crystal's structure and ground state.", "The crystal lies 44 meV per atom above another structure of this formula, one built by analogy with a form of V₃W₂Mo₃, in space group Immm."]}, "run_times": {"this_property": ["r²SCAN single point with band energies (8 atoms, 350 k-points, bands at 108 k-points): 23 s on 4 vCPUs (Intel Xeon).", "r²SCAN single point with band energies, 2 runs (8 atoms, 350 k-points): 14 s (bands at 320 k-points) and 18 s (bands at 270 k-points) on 16 vCPUs.", "BoltzTraP2, band interpolation and Boltzmann transport, 2 runs (8 atoms, 8 bands): 16 s (108 irreducible k-points) and 19 s (270 irreducible k-points) on 4 vCPUs (Intel Xeon).", "Together these used 12 vCPU-minutes."]}}